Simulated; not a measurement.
{"formula": "Ra2AmTaO6", "space_group": "R-3", "property": "band gap", "method": {"name": "HSE06, without phonons or spin–orbit coupling", "program": "our DFT code", "known_error": "We have no test on such magnets, and in our tests on four magnetic dioxides of actinides HSE06 missed the measured gap by 0.3 eV on average."}, "notes": ["The least direct gap is taken within one spin.", "With americium this gap may depend on the code: in our one test, of its diiodide, VASP's was 0.4 eV narrower than our DFT code's.", "HSE06's band edges were sought on its k-mesh, at points where the ground state's bands lie at or near their edges, and where its own levels pointed to a narrower gap. So a place that symmetry doesn't fix is usually taken from those bands, and is only rough.", "Spin–orbit coupling, which is left out, splits a partly filled f shell, and may change this gap markedly.", "Coordinates of k are in the reciprocal axes of the conventional cell.", "The remaining notes are on the crystal's structure and ground state.", "Nearly all the compounds of Am and Ra from which the hull is built are copies of like elements' compounds, so a missing competing phase is likelier than usual.", "A partly filled 5f shell has several states in r²SCAN, and a calculation can end in one that is up to 0.1 eV per atom above the lowest, with another gap and another ranking of the magnetic orders. An order of the 5f electrons can distort a crystal far more here than it really does: in our tests it strained a cubic one by 3.5%. In our tests against measurement, r²SCAN bound trivalent americium too weakly, by about 0.8 eV for each Am atom, and tetravalent by 0.4. So it can make americium divalent where it really isn't.", "The ground state's moments on americium are the spins alone, without the orbital moments that spin–orbit coupling brings. In trivalent americium, the usual kind, the orbital moment cancels the spin, so americium may really have no moment.", "r²SCAN puts the filled 5f levels of americium too high and the empty ones too low, so the real gap may be much wider than r²SCAN's, as it was by 1.5 to 2 eV in our tests of three dioxides.", "r²SCAN can choose the wrong magnetic order, or give one to a crystal that really has none."], "caution": "The crystal's structure or ground state is in some doubt; see the notes after the results.", "values": {"band_gap_eV": 2.93, "gap_type": "indirect", "valence_top_at": "Γ", "conduction_bottom_at": "zone-boundary point k = (0, 0, 1.5)", "least_direct_gap_eV": 3.2, "least_direct_gap_at": "near k = (0, 0.2, 0.4)", "band_gap_with_spin_orbit_eV": null}, "structure": {"cell": {"a": 6.148, "c": 14.889}, "sites": [["Ra", "6c", 0, 0, 0.2509], ["Am", "3a", 0, 0, 0], ["Ta", "3b", 0, 0, 0.5], ["O", "18f", 0.0274, 0.5003, 0.2447]], "relaxed_in": "r²SCAN", "starting_structure": "a guess, made by putting other elements into another crystal's structure, with its cell estimated from like compounds, by learned potentials and a fit to DFT's volumes"}, "ground_state": {"method": "r²SCAN", "program": "our DFT code", "energy_above_hull_meV_per_atom": 0, "band_gap_eV": 0.48, "band_gap_with_spin_orbit_eV": 0.33, "magnetic_order": "ferromagnetic", "kind_of_order_is_decided_in_this_method": false}, "notes_on_the_results": {"notes": ["Both edges belong to the majority spin.", "HSE06 with spin–orbit coupling isn't set up here for magnets. The change that the coupling makes in r²SCAN would leave a gap of 2.78 eV, but what it does to this partly filled shell there needn't hold in HSE06.", "The remaining notes are on the crystal's structure and ground state.", "The crystal's relaxation began in space group I4/m with 10 atoms in the primitive cell, and didn't keep that symmetry.", "The magnetic order is undecided, since an order that lay near or below parallel spins in rougher runs has no final run on this structure.", "The starting and relaxed structures are both distorted forms of one more symmetric crystal, but about different axes of it. The given structure, and any values by direction, are those of one domain of that distortion. A mixture of domains, or warmth, could average the distortion out."]}, "run_times": {"this_property": ["Our DFT code, HSE06 single point with band energies, 2 runs (10 atoms, 60 k-points, bands at 9 k-points, spin-polarised): 14 to 18 min each on 16 vCPUs (Intel Xeon).", "Our DFT code, PBEsol+U single point, 2 runs (10 atoms, 3×3×3 k-mesh, spin-polarised): 9 to 19 s each on 4 vCPUs.", "Our DFT code, PBEsol+U search for the lowest filling of the orbitals (10 atoms, 3×3×3 k-mesh, spin-polarised, light settings): 50 s on 4 vCPUs (Intel Xeon).", "Together these used 8.6 vCPU-hours."]}}